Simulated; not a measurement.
{"formula": "MgHf2O5", "space_group": "Cmcm", "property": "lattice thermal conductivity", "of": {"temperature_K": 600}, "method": {"name": "the phonons' Boltzmann equation with three-phonon, four-phonon and isotope scattering, and wave-like tunnelling between branches, on forces from r²SCAN", "program": "The DFT code, phono3py 4.13 and FourPhonon 1.3, with our own scripts for the force constants", "known_error": "In our test of r²SCAN near 300 K on 7 crystals with such strongly damped phonons, it was typically a factor of 1.4 from the measured value, and mostly too low."}, "notes": ["The crystal is taken as perfectly ordered, and any mixing of its elements on one kind of site, as in a solid solution, would usually lower the conductivity, and greatly if their masses differ widely.", "The conductivity is a mean over directions, for the perfect lattice as it is at 0 K, whether or not that survives to this temperature.", "The force constants were fitted to the forces in 86 randomly displaced supercells, with Born charges found by perturbation theory with r²SCAN.", "The strongest bonds set the cubic forces' share, which says little of a loosely held atom.", "The carriers' medians are weighted by the heat that each mode carries, and that of the free path needn't be the product of the other two. These medians follow whichever modes still carry the heat, so more scattering can raise them.", "Branches are counted from the lowest at each wavevector.", "The phonons' mesh has 550 wavevectors, and a listed mode's share of the heat is that of all its equivalent wavevectors together. The modes nearest Γ also stand for the longer waves that the mesh misses, so their shares, and those of the lowest frequencies, depend on the mesh.", "Tunnelling between branches is in the conductivity, and is left out of the shares of the heat and of the medians.", "The grains' walls are taken to scatter every phonon. The values by axis within one grain have the bulk crystal's tunnelling.", "Wavevectors q are in the reciprocal axes of the conventional cell.", "The values leave out spin–orbit coupling.", "The remaining notes are on the crystal's structure and ground state.", "The gap in r²SCAN is typically 20 to 30% too narrow, by our tests."], "caution": "Some of these results are doubtful; see the notes after them.", "values": {"conductivity_W_per_m_K": 5.2, "conductivity_by_axis_W_per_m_K": {"a": 6.0, "b": 4.3, "c": 5.4}, "isotopically_pure_conductivity_W_per_m_K": 5.2, "conductivity_in_100_nm_grains_W_per_m_K": 3.4, "conductivity_by_axis_within_one_100_nm_grain_W_per_m_K": {"a": 4.3, "b": 2.8, "c": 3.0}, "frequency_below_which_heat_is_carried_in_100_nm_grains_cm-1": {"50%": 73, "90%": 347}, "percent_of_heat_by_the_lowest_three_branches_in_100_nm_grains": 58, "lattice_thermal_diffusivity_mm2_per_s": 1.8, "isochoric_heat_capacity_MJ_per_m3_K": 2.89, "heat_carriers": {"median_free_path_nm": 42, "median_speed_km_per_s": 2.9, "median_lifetime_ps": 12, "percent_of_heat_capacity_that_carries_half_the_heat": 0.45}, "frequency_below_which_heat_is_carried_cm-1": {"50%": 50, "90%": 172}, "percent_of_heat_by_frequency_cm-1": {"0 to 50": 50, "50 to 100": 31, "100 to 150": 8, "150 to 200": 3, "200 to 250": 1, "250 to 300": 1, "300 to 350": 1, "350 to 400": 1, "over 400": 5}, "percent_of_heat_by_branch": {"1": 30, "2": 29, "3": 14, "4": 5, "5": 5, "6": 2, "7 to 48": 15}, "modes_that_carry_the_most_heat": [{"branch": 2, "at": "q = (0, 0, 1/5)", "equivalent_wavevectors": 2, "frequency_cm-1": 21, "speed_km_per_s": 3.3, "lifetime_ps": 260, "percent_of_heat": 7.2}, {"branch": 1, "at": "q = (0, 1/5, 1/5)", "equivalent_wavevectors": 4, "frequency_cm-1": 26, "speed_km_per_s": 3.0, "lifetime_ps": 130, "percent_of_heat": 5.1}, {"branch": 1, "at": "q = (1/11, 0, 0)", "equivalent_wavevectors": 2, "frequency_cm-1": 18, "speed_km_per_s": 2.5, "lifetime_ps": 170, "percent_of_heat": 3.6}, {"branch": 2, "at": "q = (1/11, 0, 0)", "equivalent_wavevectors": 2, "frequency_cm-1": 25, "speed_km_per_s": 3.2, "lifetime_ps": 110, "percent_of_heat": 3.5}, {"branch": 1, "at": "q = (0, 1/5, 0)", "equivalent_wavevectors": 2, "frequency_cm-1": 15, "speed_km_per_s": 2.2, "lifetime_ps": 220, "percent_of_heat": 2.8}, {"branch": 2, "at": "q = (0, 1/5, 1/5)", "equivalent_wavevectors": 4, "frequency_cm-1": 32, "speed_km_per_s": 3.4, "lifetime_ps": 55, "percent_of_heat": 2.8}, {"branch": 3, "at": "q = (0, 1/5, 0)", "equivalent_wavevectors": 2, "frequency_cm-1": 40, "speed_km_per_s": 6.1, "lifetime_ps": 28, "percent_of_heat": 2.6}, {"branch": 3, "at": "q = (1/11, 0, 0)", "equivalent_wavevectors": 2, "frequency_cm-1": 48, "speed_km_per_s": 6.0, "lifetime_ps": 15, "percent_of_heat": 1.7}], "heat_capacity_weighted_anharmonic_linewidth_percent_of_frequency": 5.4, "cubic_forces_at_classical_thermal_displacements_percent_of_harmonic": 19, "four_phonon_percent_of_heat_carrying_phonons_scattering": 13, "tunnelling_percent_of_conductivity": 10}, "structure": {"cell": {"a": 3.953, "b": 10.297, "c": 10.407}, "sites": [["Mg", "4c", 0, 0.1854, 0.25], ["Hf", "8f", 0, 0.1369, 0.5684], ["O", "4c", 0, 0.7717, 0.25], ["O", "8f", 0, 0.0491, 0.1136], ["O", "8f", 0, 0.3063, 0.0672]], "relaxed_in": "r²SCAN", "starting_structure": "a guess, made by putting other elements into another crystal's structure, and relaxing or resizing it with learned potentials"}, "ground_state": {"method": "r²SCAN", "program": "dft", "energy_above_hull_meV_per_atom": 42, "magnetic_order": "none"}, "notes_on_the_results": {"notes": ["The conductivity would be 14% higher without four-phonon scattering, and unchanged in the relaxation-time approximation.", "Our own correction for the longest sound waves, which phono3py's mesh samples poorly, gives 15% of the conductivity.", "Tunnelling isn't calculated again for the mean values without four-phonon scattering, with one isotope of each element and in grains, but is held at 0.54 W/(m K).", "By the fitted force constants, the lowest optical mode at Γ is 66 cm⁻¹, moving the atoms mostly along b, with 85% of its kinetic energy on Hf and 15% on O; and the lowest mode of the waves that double the cell, at q = (0, 0, 1/2), is 44 cm⁻¹, moving the atoms mostly along b, with 81% of its kinetic energy on Hf and 16% on O.", "At 600 K its phonons are strongly damped. Heat then also shifts their frequencies, which is left out, and can change the value by a third or more.", "A separate calculation of its harmonic spectrum, by frozen waves, found no imaginary mode at its own wavevectors."]}, "run_times": {"this_property": ["Drawing of randomly displaced supercells: 2 s on 4 vCPUs (AMD EPYC).", "r²SCAN single point, 70 runs: from 9 s (64 atoms, 6 k-points) to 48 s (80 atoms, 2×2×2 k-mesh) on 16 vCPUs, summing to 22 min.", "r²SCAN single point, 20 runs: from 26 s (80 atoms, 2 k-points) to 33 s (48 atoms, 2×2×2 k-mesh) on 4 vCPUs (AMD EPYC), summing to 9.9 min.", "r²SCAN DFPT permittivity and Born charges with their ground state (16 atoms, 48 k-points, further k-points of its own for the field's response): 12 s on 16 vCPUs (AMD EPYC).", "phono3py and FourPhonon, phonon Boltzmann transport with three-phonon scattering and randomly sampled four-phonon processes, after a fit of force constants to given forces (16 atoms, 550 three-phonon q-points): 4.0 min on 16 vCPUs (AMD EPYC).", "Together these used 7.8 vCPU-hours."]}}